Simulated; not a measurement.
{"film": "amorphous InGaZnO₄ of low density (4.75 g/cm³)", "defect": "an oxygen vacancy", "method": "Plane-wave PAW DFT in VASP 6.6.1, with the potentials In_d, Ga_d_GW, Zn, O and H, at 450 eV, in a periodic amorphous cell of about 72 metal atoms, made self-consistent at the one k-point (¼, ¼, ¼). Each run begins with a rough one in PBEsol, which in a charged cell gives a BRMIX warning, as it starts from neutral atoms. Every run is a single point at a structure that r²SCAN relaxed in our DFT code, in a cell that a learned potential had quenched. A defect's structure is a minimum from a search about one site. It needn't be the lowest there, nor its charge the stable one. The cell has one defect for about 100 O, and a uniform background cancels any charge. Its O are matched to the perfect film's by the least movement, which also names any vacant site, and a distance from the defect is from the nearest of that site and its H. r²SCAN and LAK are meta-GGAs, and HSE06 is a screened hybrid. A shift is a core electron's binding energy, as XPS sees it, less its element's mean in the perfect cell. An initial-state shift has no hole, and is that of the depth of r²SCAN's 1s level, for the metals too. A shift with the hole comes from the cost in total energy of taking an electron from one atom's O 1s, In 3d, Ga 2p or Zn 2p shell and out of the cell, while the valence electrons relax, without spin, and the atoms and the other core electrons are held. That cost less the 1s level's depth is set against its mean over eight O, or two atoms of that metal, drawn at random from the perfect cell, and the difference is added to the initial-state shift. A defect's cell is aligned with the perfect one on the levels of the half of the atoms that lie furthest from the defect. The atoms described are any hydroxyl's O, the nearest metal to any H on metal and, where electrons are trapped, the nearby metal or pair of metals whose spheres gain most s electrons in r²SCAN. Beside an H, those must also match the metals that hold the electrons in our DFT code. If that leaves no O or no metal, the most changed one is added, which is that within 4 Å whose 1s level the defect moves most, up or down. In, Ga and Zn count as bonded to O within 2.65, 2.35 and 2.5 Å, and to H within 2.45, 2.2 and 2.25, and H to O within 1.3.", "film's_making": "The film is modelled by 8 cubic, periodic and stoichiometric cells of 168 atoms, with no surface and no hydrogen of their own. A learned potential cooled each from a melt, at 10 K/ps from 1,900 to 700 K, in a swollen box that it then released, which left it less dense, with wider voids. r²SCAN relaxed the cells to zero pressure, though a cube keeps a shear stress of about 1 GPa, and aged them: it put a vacancy (neutral, and +2) or a proton at each O, or a hydride beside each metal atom, relaxed, undid that and relaxed again, and kept any form that was over 0.04 eV lower with no O–O or metal–metal bond. A wider search can still find lower ones. A sputtered or ALD film isn't made so, and its structure may differ.", "known_errors": "An initial-state shift can have the wrong sign beside a defect: in our first 450 or so defects, r²SCAN's hole added 0.4 to 1.0 eV at a hydroxyl, and took 0.3 to 1.0 eV from a metal with trapped electrons, 0.2 ± 0.1 from a hydride's metal and 0.1 ± 0.2 from an O beside a vacancy. Beside a charged defect that was alone, with no free carriers, the shifts would be roughly 0.2 eV higher for each positive charge and lower for each negative one, which can be 100% of them, and that isn't added. The few drawn atoms leave the zero of the shifts with a hole unsure by about 0.04 eV, or 8% of a shift of 0.5 eV. In five defects' cells, a cutoff of 600 eV or four k-points moved r²SCAN's shifts by at most 0.01 eV, or 2% of their mean size. Between gases, such shifts were within about 5% of those of PySCF with all electrons, though each metal had only two or three gases. No larger cell was tried, and no second code has repeated a film.", "lab_check": "Against hydroxyls' measured O 1s shifts in eight crystalline hydroxides and oxyhydroxides, r²SCAN's were 14% (0.16 eV) off on average, mostly too small, which passes our bar of 25%. LAK's and HSE06's were 12% off. In amorphous InGaZnO₄, ZnGa₂O₄ and ZnAl₂O₄, seven separations of O 1s from a metal's line, less the same in that metal's own oxide, were 92% (0.23 eV) off in r²SCAN, which misses that bar, though the sources themselves scatter by 0.1 to 0.3 eV. The shifts of metal–metal bonds in GaSe and InSe had the right sign and were 33% too small, but are too few for a test. No shift at a vacancy or a hydride was checked.", "series": "XPS shifts: oxygen vacancies in amorphous InGaZnO₄ of low density (4.75 g/cm³)", "cell": {"name": "cell 3, site 135", "atoms_with_no_defect": "In24 Ga24 Zn24 O96", "side_Å": 13.65, "film's_density_g/cm³": 4.75}, "charge": "+2", "metals_about_the_vacant_site_in_the_perfect_film": "In2Ga", "atoms_within_4_Å_of_the_defect_or_described_below,_by_their_numbers_in_this_cell,_xyz_in_Å": "the vacant site: 0.00 0.00 0.00; O 159: -0.36 1.71 1.12; In 16: 1.40 1.72 0.14; Ga 45: 0.10 0.25 2.28; O 82: 0.44 1.77 -1.79; O 146: -0.30 -1.53 2.06; O 117: 1.93 0.43 1.89; Zn 56: -0.47 -2.75 0.55; O 128: 1.17 -2.87 -0.54; In 15: 0.63 0.26 -3.18; O 122: 3.19 1.12 -0.47; O 103: 0.05 -1.70 -3.34; O 137: -0.71 1.15 3.64", "about_this_form": ["The film doesn't go back once this defect is undone, so its changes include a lasting rearrangement."], "atoms": [{"line": "O 1s of atom 128", "is": "the most changed O within 4 Å", "neighbours_(and_how_many_O_each_metal_has)": "Ga at 1.84 Å (4 O), Zn at 1.98 Å (4 O), In at 2.11 Å (5 O)", "from_the_defect_Å": 3.14, "in_the_perfect_film": "Ga at 1.78 Å (4 O), Zn at 2.03 Å (4 O), In at 2.07 Å (4 O)", "moved_from_there_Å": 0.48, "initial-state_shift_in_r²SCAN_eV": 0.11, "of_which_the_change_from_the_perfect_film_eV": 0.72, "shift_with_the_hole_eV": {"r²SCAN": 0.14, "LAK": 0.17, "HSE06": 0.15}}, {"line": "In 3d of atom 16", "is": "the most changed metal within 4 Å", "neighbours": "O at 1.99, 2.02, 2.15 and 2.24 Å; nearest metal Ga at 2.90 Å", "from_the_defect_Å": 2.22, "in_the_perfect_film": "O at 2.02, 2.02, 2.10 and 2.12 Å; nearest metal Ga at 3.06 Å", "moved_from_there_Å": 0.49, "initial-state_shift_in_r²SCAN_eV": 0.8, "of_which_the_change_from_the_perfect_film_eV": 0.88, "shift_with_the_hole_eV": {"r²SCAN": 0.68, "LAK": 0.65, "HSE06": 0.8}}], "other_atoms_within_4_Å": {"columns": "the atom (and its neighbours), its distance from the defect in Å, its initial-state shift in r²SCAN, and the change in that from the perfect film, in eV", "rows": ["O 159 (In2Ga, was In2Zn) 2.08 0.06 0.35", "Ga 45 (4 O) 2.29 -0.02 0.22", "O 82 (In2Ga) 2.55 0.62 0.43", "O 146 (Ga2Zn) 2.58 0.33 0.23", "O 117 (In2GaZn, was InGaZn) 2.73 -0.09 -0.16", "Zn 56 (4 O) 2.85 -0.05 0.11", "In 15 (4 O, was 5 O) 3.25 0.51 0.25", "O 122 (In2Zn) 3.41 0.06 0.43", "O 103 (In2Zn) 3.75 0.50 0.45", "O 137 (InGaZn) 3.88 -0.18 -0.04"]}, "initial-state_shifts_in_r²SCAN_of_the_cell's_95_O": {"mean_change_from_the_perfect_film_of_the_8_within_4_Å_eV": 0.3, "greatest_eV": {"here": 1.02, "at_the_same_sites_in_the_perfect_film": 0.85}, "number_over_+0.8_eV": {"here": 5, "at_the_same_sites_in_the_perfect_film": 1}}, "rough_addition_to_the_shifts_beside_the_defect_if_it_were_alone,_with_no_background_or_free_carriers,_as_a_point_charge_in_the_film's_calculated_static_permittivity_eV": 0.61, "mean_seconds_for_one_hole_on_16_vCPUs,_with_the_last_two_starting_from_r²SCAN's_orbitals": {"the start in PBEsol": 208, "r²SCAN": 336, "LAK": 343, "HSE06": 1882}, "run_times": ["r²SCAN ground state, with core levels and field gradients, in VASP, 2 runs (167 to 168 atoms): 562 to 928 s each on 16 vCPUs (Intel Xeon).", "single points with a core hole in r²SCAN, then LAK, then HSE06, in VASP, 2 runs (167 atoms): 2,730 to 2,809 s each on 16 vCPUs (Intel Xeon).", "LAK ground state, with core levels and field gradients, in VASP (167 atoms): 1,086 s on 16 vCPUs (AMD EPYC).", "HSE06 ground state, with core levels and field gradients, in VASP (167 atoms): 2,889 s on 16 vCPUs (Intel Xeon)."]}